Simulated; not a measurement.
{"formula": "MgAl2O4", "space_group": "Fd-3m", "property": "a dopant's or impurity's charge states, levels and formation energy", "of": {"defect": "Li on Mg's site"}, "series": ["Guests on Mg's site in MgAl2O4 (Fd-3m)", "Li on Mg's site in different crystals"], "results": {"r²SCAN": {"method": {"name": "r²SCAN supercell at one k-point, searched from several starting structures in PBEsol, corrected for its size, and set against HSE06's band edges, with the energies of the states that are stable or nearly so from a larger supercell of 182 atoms", "program": "VASP 6.6.1 for the supercells and the alignment of the band edges, and our DFT code for the host's permittivities, gap in HSE06 and competing phases, with our own scripts for the search, the relaxations and the size correction", "known_error": "As it's run here, 23 levels of single acceptors were 0.20 eV from measured ones on average, or 48% of their mean depth, and mostly too deep. It gave no value for 1 more, which may be the harder ones. The tests of the method as it's run here weren't blind: the calculation, and our rules for which values count, were refined after results on those cases had been seen, though nothing was fitted to them. With earlier builds and no larger supercell, a blind test missed our pass mark on 15 acceptors, whose depths were 0.20 eV from measured ones on average (75% of the mean depth), and mostly too large. Localised holes have come out as much as 0.8 eV too deep, which for Zn in Ga₂O₃ was 108% of the measured depth. Formation energies were checked only for 8 interstitial 3d metals in Si, and were 0.43 eV (16%) from measured ones on average, and mostly too low.", "formation_energies": "They are VASP's, all lowered by 0.07 eV, which is our DFT code's difference from it on single points at a charge of −1, each with its own elements. That is because VASP's PAW files here are lighter."}, "values": {"host_band_gap_in_HSE06_eV": 7.18, "stable_charges": [0, -1], "further_charges_may_be_stable": true, "transition_levels": [{"charges": "0/-1", "rests_on": "the carrier's orbital in the distorted cell without it, which avoids self-interaction", "above_valence_band_eV": 1.86, "below_conduction_band_eV": 5.32, "kind": "hole localised at the defect"}], "formation_energy_with_fermi_level_at_valence_band_top_eV": {"0": 1.63, "-1": 3.49}, "formation_energy_with_fermi_level_in_mid_gap_eV": -0.1, "growth_for_these_energies": {"favours_the_defect": "most", "chemical_potentials_from_elements_at_0_K_eV": {"Li": -2.97, "Mg": -4.97}, "in_equilibrium_with": ["O₂ gas at 1000 K and 1 bar", "solid LiAlO₂ from the Materials Project", "solid LiAl₅O₈ from the Materials Project"]}, "unpaired_electrons": {"0": 1, "-1": 0}, "capture_of_a_carrier": {"charge_before": 0, "captures": "electron", "zero_phonon_line_eV": 5.32, "relaxation_energy_eV": 1.48, "mean_phonon_energy_meV": 77, "huang_rhys_factor": 19.3, "classical_barrier_to_nonradiative_capture_eV": 2.48, "emission_peak_if_radiative_eV": 3.84, "emission_width_at_300_K_eV": 0.84}}, "bader_charges": {"method": "Bader's partition of r²SCAN's density in our DFT code, on VASP's structures and spins, in units of e. They are usually much smaller than formal charges.", "by_the_cell's_charge": {"−1": {"guest": 0.89, "atom_that_it_replaces": 1.75, "nearest_neighbours": [{"element": "O", "count": 4, "mean_charge": -1.72, "in_the_perfect_crystal": -1.73}]}}}, "second_code": {"method": "Our DFT code repeated the stable states in r²SCAN as single points on VASP's structures and spins, with its own PAW files and its own energies of the elements. It then searched each for a lower electronic state, with the spin free and the atoms held. The structures, the band edges, any change in a larger supercell and any hydrogen-like estimate are taken from the first calculation, so those aren't checked. For a localised carrier only the closed shell at its structure was repeated, since its energy is taken from that.", "levels_above_valence_band": {"(0/−1)": {"VASP_eV": 1.86, "dft_eV": 1.85, "difference_as_percent_of_the_gap": -0.2}}, "formation_energy_from_the_elements_in_mid_gap": {"VASP_eV": 1.97, "dft_eV": 1.91, "difference_as_percent": -3.3}, "search_by_charge": {"−1": "It found no state more than 0.05 eV lower."}}}, "HSE06": {"method": {"name": "HSE06 supercell at one k-point, with the atoms relaxed from where r²SCAN left them after a search in PBEsol, and also from where the other hybrid did, and from its own state with a further hole, and corrected for its size, with r²SCAN's changes of energy in a larger supercell of 182 atoms", "program": "Our DFT code, after the semilocal runs in VASP 6.6.1, with our own scripts for the search, the relaxations and the size correction", "known_error": "As it's run here, 22 levels of single acceptors were 0.12 eV from measured ones on average, or 29% of their mean depth. It gave no value for 2 more, which may be the harder ones. The tests of the method as it's run here weren't blind: the calculation, and our rules for which values count, were refined after results on those cases had been seen, though nothing was fitted to them. It usually binds a localised hole less deeply than the study in r²SCAN does."}, "values": {"host_band_gap_eV": 7.18, "stable_charges": [1, 0, -1], "further_charges_may_be_stable": true, "transition_levels": [{"charges": "+1/0", "above_valence_band_eV": 0.37, "below_conduction_band_eV": 6.81}, {"charges": "0/-1", "above_valence_band_eV": 0.95, "below_conduction_band_eV": 6.23}], "capture_of_a_carrier": {"charge_before": 0, "captures": "electron", "zero_phonon_line_eV": 6.23, "relaxation_energy_eV": 1.55, "mean_phonon_energy_meV": 77, "huang_rhys_factor": 20.2, "classical_barrier_to_nonradiative_capture_eV": 3.55, "emission_peak_if_radiative_eV": 4.68, "emission_width_at_300_K_eV": 0.85}}}, "DD-RSH-CAM": {"method": {"name": "DD-RSH-CAM supercell at one k-point, with the atoms relaxed from where r²SCAN left them after a search in PBEsol, and from its own state with a further hole, and corrected for its size, with r²SCAN's changes of energy in a larger supercell of 182 atoms", "program": "Our DFT code, after the semilocal runs in VASP 6.6.1, with our own scripts for the search, the relaxations and the size correction", "known_error": "As it's run here, 20 levels of single acceptors were 0.53 eV from measured ones on average, or 122% of their mean depth, and mostly too deep. We count that as a miss. It gave no value for 4 more, which may be the harder ones. The tests of the method as it's run here weren't blind: the calculation, and our rules for which values count, were refined after results on those cases had been seen, though nothing was fitted to them. Localised holes have come out over 1 eV too deep, which for Li in MgO is over 150% of the measured depth."}, "values": {"host_band_gap_eV": 9.23, "stable_charges": [1, 0, -1], "further_charges_may_be_stable": true, "transition_levels": [{"charges": "+1/0", "above_valence_band_eV": 1.91, "below_conduction_band_eV": 7.33}, {"charges": "0/-1", "above_valence_band_eV": 2.58, "below_conduction_band_eV": 6.66}], "capture_of_a_carrier": {"charge_before": 0, "captures": "electron", "zero_phonon_line_eV": 6.66, "relaxation_energy_eV": 1.86, "mean_phonon_energy_meV": 77, "huang_rhys_factor": 24.2, "classical_barrier_to_nonradiative_capture_eV": 3.08, "emission_peak_if_radiative_eV": 4.79, "emission_width_at_300_K_eV": 0.94}}}}, "agreement": "The functionals r²SCAN, HSE06 and DD-RSH-CAM agree that this defect can turn negative (an acceptor level), but not on whether it can also turn positive (a donor level): in r²SCAN it is stable at a charge of 0 and −1; in HSE06 and DD-RSH-CAM at +1, 0 and −1. A level counts here however deep it is, and needn't dope the crystal. Further charges may be stable in each. Of the levels that can be compared, (+1/0) differs most: HSE06 and DD-RSH-CAM put it 5% and 21% of the way up their gaps, and differ by 16% of the gap. These results aren't independent: the hybrids start from r²SCAN's structures and spins, from each other's, or from their own with a further hole, and try no other charge, and r²SCAN takes HSE06's band edges. At a charge of +1 their spins differ, with a net moment of 0 μB in r²SCAN, 2 μB in HSE06 and 2 μB in DD-RSH-CAM.", "formation_energy_from_the_elements_in_mid_gap": {"about": "The guest comes from its element at 0 K, and any atom that it replaces returns to its own, so no compound limits their chemical potentials. The Fermi level is in the middle of HSE06's gap, and each method has its own lowest charge there. The elements have r²SCAN's structures and magnetic orders in each method, but for weak moments and moves worth under 0.05 eV, and any change that r²SCAN found in a larger supercell is added in each, unless the notes on HSE06 say otherwise. Unless it's noted otherwise, the r²SCAN and rev-vdW-DF2 values are VASP's, shifted by our DFT code's difference from it on single points in r²SCAN. The HSE06 value comes from the same code and supercells as its levels, with no dispersion forces. The rev-vdW-DF2 value comes from single points in VASP on r²SCAN's structures and spins, at each charge within 0.5 eV of the lowest in r²SCAN. HSE06's and rev-vdW-DF2's formation energies haven't been checked against measurements.", "r²SCAN": {"program": "VASP, shifted towards our DFT code", "charge": -1, "energy_eV": 1.91}, "HSE06": {"program": "our DFT code", "charge": -1, "energy_eV": 1.76, "by_charge_with_fermi_level_at_valence_band_top_eV": {"+1": 4.03, "0": 4.4, "−1": 5.35}}, "rev-vdW-DF2": {"program": "VASP, shifted towards our DFT code", "charge": -1, "energy_eV": 1.75}, "agreement": {"on_the_sign": "they agree", "spread_eV": 0.16, "spread_as_percent_of_the_mean_size": 9}}, "explaining_quantities": {"about": "These are for the first supercell, and the charges that came out stable, except those whose energy is only an estimate. Each functional relaxes from the last one's structure, and stops once it's predicted to gain under 8 meV more (16 in r²SCAN, after its first step), so distances may be a few hundredths of an Å off its own minimum, or still the last one's. One k-point can split bonds that should be equal, by as much as 6% for a soft centre in a narrow gap, and so a splitting of that size doesn't show a real distortion. A guest's move off its site may be false too. Orbitals are Kohn–Sham ones at the supercell's one k-point, which misses the band edges, and count from that functional's own valence-band top with no correction for the cell's charge, so they aren't transition levels. The nearest atoms needn't all be bonded.", "host_band_edges_on_r²SCAN's_structure_with_the_mean_potentials_aligned": {"r²SCAN": {"valence_band_top_eV": 0.0, "conduction_band_bottom_eV": 6.2}, "HSE06": {"valence_band_top_eV": -0.86, "conduction_band_bottom_eV": 6.32}}, "host_static_permittivity_in_r²SCAN_principal_values": [8.0, 8.0, 8.0], "r²SCAN": {"moments_and_shares": "within VASP's atomic spheres", "nearest_atoms_of_the_replaced_atom_Å": {"O": [1.94, 1.94, 1.94, 1.94]}, "by_charge": {"0": {"nearest_atoms_Å": {"O": [1.87, 1.88, 1.88, 2.32]}, "guest_off_its_site_Å": 0.28, "largest_move_of_a_host_atom_Å": 0.09, "percent_of_the_trapped_carrier_on_the_guest": 1}, "-1": {"no_atom_moved_in_this_functional": true, "nearest_atoms_Å": {"O": [1.94, 1.94, 1.95, 1.95]}, "guest_off_its_site_Å": 0.01, "largest_move_of_a_host_atom_Å": 0.03, "the_cell's_moment_μB": 0, "highest_filled_orbital": {"eV": 0.26, "percent_on_the_guest": 1}, "lowest_empty_orbital": {"eV": 7.04, "percent_on_the_guest": 0}}}}, "HSE06": {"moments_and_shares": "Hirshfeld's and Voronoi's, in our DFT code", "nearest_atoms_of_the_replaced_atom_Å": {"O": [1.94, 1.94, 1.94, 1.94]}, "by_charge": {"+1": {"nearest_atoms_Å": {"O": [1.81, 1.82, 2.1, 2.27]}, "guest_off_its_site_Å": 0.27, "largest_move_of_a_host_atom_Å": 0.1, "the_cell's_moment_μB": 2, "moment_on_the_guest_μB": 0.03, "highest_filled_orbital": {"eV": 0.04, "percent_on_the_guest": 2}, "lowest_empty_orbital": {"eV": 1.35, "percent_on_the_guest": 4}}, "0": {"nearest_atoms_Å": {"O": [1.87, 1.88, 1.88, 2.33]}, "guest_off_its_site_Å": 0.29, "largest_move_of_a_host_atom_Å": 0.1, "the_cell's_moment_μB": 1, "moment_on_the_guest_μB": 0.01, "highest_filled_orbital": {"eV": 0.1, "percent_on_the_guest": 1}, "lowest_empty_orbital": {"eV": 1.71, "percent_on_the_guest": 3}}, "-1": {"nearest_atoms_Å": {"O": [1.95, 1.95, 1.95, 1.96]}, "guest_off_its_site_Å": 0.0, "largest_move_of_a_host_atom_Å": 0.03, "the_cell's_moment_μB": 0, "highest_filled_orbital": {"eV": 0.21, "percent_on_the_guest": 2}, "lowest_empty_orbital": {"eV": 8.04, "percent_on_the_guest": 0}}}}, "DD-RSH-CAM": {"moments_and_shares": "Hirshfeld's and Voronoi's, in our DFT code", "nearest_atoms_of_the_replaced_atom_Å": {"O": [1.95, 1.95, 1.95, 1.95]}, "by_charge": {"+1": {"nearest_atoms_Å": {"O": [1.79, 1.8, 2.13, 2.39]}, "guest_off_its_site_Å": 0.4, "largest_move_of_a_host_atom_Å": 0.13, "the_cell's_moment_μB": 2, "moment_on_the_guest_μB": 0.03, "highest_filled_orbital": {"eV": 0.02, "percent_on_the_guest": 1}, "lowest_empty_orbital": {"eV": 4.47, "percent_on_the_guest": 7}}, "0": {"nearest_atoms_Å": {"O": [1.88, 1.88, 1.89, 2.38]}, "guest_off_its_site_Å": 0.34, "largest_move_of_a_host_atom_Å": 0.11, "the_cell's_moment_μB": 1, "moment_on_the_guest_μB": 0.01, "highest_filled_orbital": {"eV": 0.07, "percent_on_the_guest": 1}, "lowest_empty_orbital": {"eV": 5.05, "percent_on_the_guest": 4}}, "-1": {"nearest_atoms_Å": {"O": [1.97, 1.97, 1.97, 1.98]}, "guest_off_its_site_Å": 0.0, "largest_move_of_a_host_atom_Å": 0.03, "the_cell's_moment_μB": 0, "highest_filled_orbital": {"eV": 0.2, "percent_on_the_guest": 2}, "lowest_empty_orbital": {"eV": 10.16, "percent_on_the_guest": 1}}}}}, "structure": {"host": {"relaxed_in": "r²SCAN", "relaxed_by": "our DFT code", "origin_choice": 2, "cell": {"a": 8.085}, "sites": [["Mg", "8a", 0.125, 0.125, 0.125], ["Al", "16d", 0.5, 0.5, 0.5], ["O", "32e", 0.2636, 0.2636, 0.2636]], "starting_structure": "a measured one from the Crystallography Open Database"}, "defect_in_r²SCAN": {"supercell_vectors_Å": [[-8.085, -4.042, 4.042], [-4.042, 4.042, 8.085], [-4.042, 8.085, -4.042]], "the_16_nearest_atoms_from_the_guest_by_charge_Å": {"0": [["O", -0.96, 1.29, -0.96], ["O", 1.29, -0.97, -0.96], ["O", -0.96, -0.97, 1.29], ["O", 1.34, 1.34, 1.34], ["O", -2.98, -0.74, -0.73], ["O", -0.73, -0.74, -2.98], ["O", -0.75, -3.0, -0.75], ["Al", -0.84, 1.17, -2.84], ["Al", -2.84, 1.17, -0.84], ["Mg", -1.85, -1.83, -1.85], ["Al", 1.18, -0.85, -2.84], ["Al", -2.84, -0.85, 1.18], ["Al", -0.84, -2.85, 1.17], ["Al", 1.17, -2.85, -0.84], ["O", 1.08, 1.06, -2.98], ["O", -2.98, 1.06, 1.08]], "-1": [["O", 1.12, 1.13, 1.12], ["O", -1.13, -1.12, 1.12], ["O", 1.12, -1.12, -1.13], ["O", -1.12, 1.13, -1.13], ["Al", -1.01, -1.0, 3.0], ["Al", -1.01, -3.0, 1.0], ["Al", 3.0, 1.01, 1.0], ["Al", 1.0, 1.01, 3.0], ["Al", 1.0, -3.0, -1.01], ["Al", 3.0, -1.0, -1.01], ["Al", -3.0, 1.01, -1.01], ["Al", -3.01, -1.0, 1.0], ["Al", -1.01, 1.01, -3.01], ["Al", 1.01, 3.01, 1.0], ["Al", 1.01, -1.0, -3.01], ["Al", -1.01, 3.01, -1.01]]}}}, "notes": {"on all the methods": ["Charges from +1 to −1 were calculated, in a supercell of 84 atoms whose images lie 9.9 Å apart. There, at one mean-value k-point, away from Γ, VASP relaxed 16 defect structures with PBEsol, and then, with r²SCAN, the best at each charge that the defect held. A relaxation stops, often at its first step in the second functional, once it is predicted to gain under 4 meV more in the first or 8 meV in the second (16 after its first step), and that gain is counted. One that runs out of steps may have up to 50 meV left. The size correction (after Kumagai and Oba) uses a static permittivity of 8.0. Of the structures in PBEsol, 4 began from random distortions, at a charge of −1. Where PBEsol left other forms near the best there, the lowest few were relaxed in r²SCAN too. Last, one in PBEsol began from the best structure of a nearby charge. That stage found no clearly lower state that is counted.", "Only the nearest neighbours are listed, so longer bonds may be left out.", "Every value leaves out spin–orbit coupling, which in r²SCAN hardly changes the host's gap.", "The host was relaxed with its symmetry kept. On a coarser k-mesh that both codes took, VASP's gap with the supercell's PAW files differs from our DFT code's in HSE06 by −0.018 eV (−0.3%), and in DD-RSH-CAM by −0.079 eV (−0.9%). The conduction-band bottom is set by our DFT code's gap, so depths below it from VASP's cells would change by as much against VASP's own.", "DD-RSH-CAM's share of exact exchange comes from the electronic permittivity in r²SCAN, and wasn't made self-consistent. Fitted to the screening in the random-phase approximation on r²SCAN's bands, its inverse range is 1.50 Å⁻¹.", "The search can still miss a lower structure. In 91 settled defects of a random sample, twelve further random starting structures at each charge that they held lowered the least energy at some Fermi level by over 0.1 eV in 11, in r²SCAN's first supercell. The median of those falls was 0.4 eV (17% of the gap), and the largest 1.9 eV. Counting unstable charges too, 27 of 424 states fell by over 0.1 eV. This record's values include no such further random structures.", "To scale any error here, 0.1 eV is 1.4% of this crystal's gap in HSE06. The tests and other runs of ours that the methods' notes cite mostly used earlier builds of the programs."], "on r²SCAN": ["Aligned by the mean electrostatic potential, HSE06's valence-band top lies 0.86 eV below r²SCAN's, and its conduction-band bottom 0.11 eV above r²SCAN's, whose gap is 6.20 eV with the supercell's settings. Unless it is said below, a deep level stays put while those edges move, so its depth changes by that edge's shift.", "With r²SCAN, VASP also relaxed the states that are stable or nearly so in a larger supercell, of 182 atoms whose images lie 12.8 Å apart, and corrected them likewise. That changed their energies by 0.00 eV at 0 with the hole trapped and 0.00 eV at −1. The results include those changes, while the structures and the relaxation that follows a capture are the first cell's. Any other charge takes the change of the nearest one that was repeated without a trapped carrier. Counting from the valence-band top, the first cell alone gave (0/−1) at 1.86 eV.", "At the level (0/−1) the hole is localised on a single O (one with 3 Al and 1 Li neighbours). Its energy is taken from the orbital that it empties, in the distorted cell with that orbital filled, since r²SCAN would spread it out, and moves with the valence-band top from r²SCAN to HSE06. It isn't known whether the defect can turn positive, since no starting structure put a second hole into the first one's distortion.", "At a charge of −1, it has 4 O at 1.95 Å, where Mg had 4 O at 1.94 Å. At a charge of 0 the defect has the localised hole. 74% of its orbital is on one O, with 13% in all on two more O nearby. The first O's 3 bonds to Al, of 1.89 Å, lengthen by 0.07 Å, and its bond to Li, of 1.94 Å, lengthens by 0.38 Å.", "At a charge of 0 the defect can capture an electron from the conduction-band bottom, which frees 5.32 eV. The atoms then move, by 1.4 amu^½ Å in mass-weighted distance, and give 1.48 eV to phonons, so the emission peaks at 3.84 eV. Of that relaxation, 0.46 eV is the correction for the cell's size, mostly for the ions' polarisation beyond it. The motion and its forces are only those within the cell. By the forces that set off that motion, the phonons' mean energy is 77 meV, and so the Huang–Rhys factor is 19. That makes the band 0.79 eV wide at half its height in the cold, and 0.84 eV at 300 K. The two states' parabolas cross 2.5 eV up, which is the classical barrier to capture without light. Any error in HSE06's gap passes into these energies. Stiff modes rule the phonons' mean energy, so the Huang–Rhys factor is a lower bound. In our tests of an earlier version of this method in GaN, emission peaks were 0.15 to 0.9 eV too low, or 4 to 26% of its gap.", "By this method a hole also traps itself in the perfect crystal, by 0.67 eV, so no more than the rest of its depth binds it to the defect.", "With the Fermi level at the valence-band top, the formation energy is 2.63 eV at a charge of +1. By these runs that charge is never stable, and in a larger cell the defect may not keep it.", "O₂ is taken as no richer than at 1000 K and 1 bar, and all else is at 0 K. With the Fermi level less than 3.69 eV below the conduction-band bottom its energy is below zero, so it would form until it had pushed the Fermi level back.", "HSE06 often makes so wide a gap too narrow, by a few tenths of an eV or, in the widest, by over 2 eV, so levels may lie further from one edge or both than is given, and one just inside the true gap may be missed. The edges' error also passes into the formation energies of charged states, and of those with a shallow or localised carrier.", "The chemical potentials rest on energies at 0 K in r²SCAN, by our DFT code, of the elements, the host and any competing phases, each relaxed within its symmetry and searched for lower magnetic states in small cells. Those phases were picked from lists of known and predicted crystals by earlier calculations and learned potentials' estimates, so one may have been missed. Unmeasured cells that seem to be only the host with a little of the guest weren't counted.", "The potentials depend on a compound of which our lists have no measured structure. If it isn't really so stable, the defect would usually cost less."], "on HSE06": ["Our DFT code then relaxed the perfect cell and six of the defect's structures in HSE06, on the same lattice. The perfect cell's atoms hardly moved. The valence-band top and the gap of 7.18 eV are HSE06's by our DFT code for the crystal's own cell, whose atoms were relaxed likewise, but on a k-mesh and with its symmetry kept. That hardly changed the gap.", "At each structure's end our DFT code searched for a lower electronic state, with the net spin free. The atoms were held in that search, so it can miss a state that is lower only once they have moved. For the states that count it found none more than 0.03 eV lower.", "At a charge of 0 the defect was also relaxed from the structure and spin that it first had in DD-RSH-CAM, which gave no clearly lower state that it holds tightly. At a charge of +1 the defect was also relaxed from this hybrid's state at a charge of 0, with a further hole put on another O nearby, which gave the state that counts, whose gain on relaxing is from there. It takes the larger supercell's change at 0, whatever is said of its own charge.", "With r²SCAN, VASP also relaxed the states that are stable or nearly so in a larger supercell, of 182 atoms whose images lie 12.8 Å apart, and corrected them likewise. That changed their energies by 0.00 eV at 0 and 0.00 eV at −1. HSE06 wasn't run in that cell, and its energies at those charges are given the same changes. Any other charge takes the change of the nearest one that was repeated without a trapped carrier. Where its own hole is spread and not trapped, that state takes the change of the one without it.", "As the Fermi level rises through the gap, the defect's charge goes from +1 to 0, then −1. (+1/0) lies 0.37 eV above the valence-band top and 6.81 eV below the conduction-band bottom. (0/−1) lies 0.95 eV above the valence-band top and 6.23 eV below the conduction-band bottom.", "Counting from the valence-band top, the study from r²SCAN's energies, in the same gap, has (0/−1) at 1.86 eV. That study's energy at a charge of 0 isn't plain r²SCAN's, whose self-interaction tends to spread a carrier. The trapped hole's energy is taken from its orbital, as calculated in the same structure without that carrier.", "At a charge of −1, it has 4 O at 1.95 Å, where Mg had 4 O at 1.94 Å. At a charge of 0, with one unpaired electron and 69% of the atoms' spin on one O, it has 3 O at 1.87 Å, where Mg had 4 O at 1.94 Å (of which 1 O is now 2.33 Å away), and lies 0.3 Å off the site. At a charge of +1, with two unpaired electrons and 66% of the atoms' spin on two O, it has 3 O at 1.81 to 2.10 Å, where Mg had 4 O at 1.94 Å (of which 1 O is now 2.27 Å away), and lies 0.3 Å off the site.", "The defect's own relaxation in HSE06 gained 0.59 eV at +1, 0.00 eV at 0 and 0.00 eV at −1. With self-interaction taken out, the study in r²SCAN traps a hole 1.86 eV from the valence-band top, at a charge of 0. Methods can differ by half an eV or more on such a carrier, even on one structure.", "At a charge of 0 the defect can capture an electron from the conduction-band bottom, which frees 6.23 eV. The atoms then move, by 1.5 amu^½ Å in mass-weighted distance, and give 1.55 eV to phonons, so the emission peaks at 4.68 eV. Of that relaxation, 0.45 eV is the correction for the cell's size, mostly for the ions' polarisation beyond it. The motion and its forces are only those within the cell. By the forces that set off that motion, the phonons' mean energy is 77 meV, and so the Huang–Rhys factor is 20. That makes the band 0.81 eV wide at half its height in the cold, and 0.85 eV at 300 K. The two states' parabolas cross 3.5 eV up, which is the classical barrier to capture without light. Any error in HSE06's gap passes into these energies. Stiff modes rule the phonons' mean energy, so the Huang–Rhys factor is a lower bound. This hybrid's light, as it's calculated here, wasn't checked against measurement.", "In the study in r²SCAN, the last hole at a charge of +1 is bound hardly more deeply, if at all, than one that traps itself in the perfect crystal, which gains 0.67 eV with its self-interaction avoided. So it may belong or pass to the host, and that charge may not be stable. HSE06 often makes so wide a gap too narrow, by a few tenths of an eV or, in the widest, by over 2 eV, so levels may lie further from one edge or both than is given, and one just inside the true gap may be missed.", "The search can miss holes that are trapped on separate anions, and the hybrid was given a further start for them only where its notes say so, on one choice of atoms. So a state with several holes may lie lower than any here, by some tenths of an eV or more, which would move or add levels on the valence band's side.", "A further hole began with its spin parallel to the others. "], "on DD-RSH-CAM": ["Our DFT code then relaxed the perfect cell and five of the defect's structures in DD-RSH-CAM, on the same lattice. The perfect cell's atoms moved by up to 0.01 Å, which gained 0.05 eV, and the defect's structures were given the same moves beforehand. The valence-band top and the gap of 9.24 eV are DD-RSH-CAM's by our DFT code for the crystal's own cell, whose atoms were relaxed likewise, but on a k-mesh and with its symmetry kept. That narrowed the gap by 0.02 eV. DD-RSH-CAM's share of exact exchange falls from 100% at short range to 34% at long range, which is the inverse of the crystal's electronic permittivity, and is half way between at 0.3 Å.", "At each structure's end our DFT code searched for a lower electronic state, with the net spin free. The atoms were held in that search, so it can miss a state that is lower only once they have moved. For the states that count it found none more than 0.03 eV lower.", "At a charge of +1 the defect was also relaxed from this hybrid's state at a charge of 0, with a further hole put on another O nearby, which gave the state that counts, whose gain on relaxing is from there. It takes the larger supercell's change at 0, whatever is said of its own charge.", "With r²SCAN, VASP also relaxed the states that are stable or nearly so in a larger supercell, of 182 atoms whose images lie 12.8 Å apart, and corrected them likewise. That changed their energies by 0.00 eV at 0 and 0.00 eV at −1. DD-RSH-CAM wasn't run in that cell, and its energies at those charges are given the same changes. Any other charge takes the change of the nearest one that was repeated without a trapped carrier. Where its own hole is spread and not trapped, that state takes the change of the one without it.", "As the Fermi level rises through the gap, the defect's charge goes from +1 to 0, then −1. (+1/0) lies 1.91 eV above the valence-band top and 7.33 eV below the conduction-band bottom. (0/−1) lies 2.58 eV above the valence-band top and 6.66 eV below the conduction-band bottom.", "Counting from the valence-band top, the study from r²SCAN's energies, in HSE06's gap of 7.2 eV, has (0/−1) at 1.86 eV. That puts (0/−1) 5.32 eV below HSE06's conduction-band bottom. That study's energy at a charge of 0 isn't plain r²SCAN's, whose self-interaction tends to spread a carrier. The trapped hole's energy is taken from its orbital, as calculated in the same structure without that carrier.", "At a charge of −1, it has 4 O at 1.97 Å, where Mg had 4 O at 1.95 Å. At a charge of 0, with one unpaired electron and 79% of the atoms' spin on one O, it has 3 O at 1.88 Å, where Mg had 4 O at 1.95 Å (of which 1 O is now 2.38 Å away), and lies 0.3 Å off the site. At a charge of +1, with two unpaired electrons and 79% of the atoms' spin on two O, it has 3 O at 1.79 to 2.13 Å, where Mg had 4 O at 1.95 Å (of which 1 O is now 2.39 Å away), and lies 0.4 Å off the site.", "The defect's own relaxation in DD-RSH-CAM gained 0.55 eV at +1, 0.99 eV at 0 and 0.02 eV at −1. With self-interaction taken out, the study in r²SCAN traps a hole 1.86 eV from the valence-band top, at a charge of 0. Methods can differ by half an eV or more on such a carrier, even on one structure.", "At a charge of 0 the defect can capture an electron from the conduction-band bottom, which frees 6.66 eV. The atoms then move, by 1.7 amu^½ Å in mass-weighted distance, and give 1.86 eV to phonons, so the emission peaks at 4.79 eV. Of that relaxation, 0.47 eV is the correction for the cell's size, mostly for the ions' polarisation beyond it. The motion and its forces are only those within the cell. By the forces that set off that motion, the phonons' mean energy is 77 meV, and so the Huang–Rhys factor is 24. That makes the band 0.89 eV wide at half its height in the cold, and 0.94 eV at 300 K. The two states' parabolas cross 3.1 eV up, which is the classical barrier to capture without light. Any error in DD-RSH-CAM's gap passes into these energies. Stiff modes rule the phonons' mean energy, so the Huang–Rhys factor is a lower bound. This hybrid's light, as it's calculated here, wasn't checked against measurement.", "In the study in r²SCAN, the last hole at a charge of +1 is bound hardly more deeply, if at all, than one that traps itself in the perfect crystal, which gains 0.67 eV with its self-interaction avoided. So it may belong or pass to the host, and that charge may not be stable. In our tests on oxides of Zn, Cd or main-group metals, DD-RSH-CAM's gap was usually wider than the measured one, in nine of them by 0.7 eV on average. So this gap may be too wide, and levels may lie nearer one edge or both than is given.", "The search can miss holes that are trapped on separate anions, and the hybrid was given a further start for them only where its notes say so, on one choice of atoms. So a state with several holes may lie lower than any here, by some tenths of an eV or more, which would move or add levels on the valence band's side.", "A further hole began with its spin parallel to the others. "]}, "run_times": ["HSE06 single point, with a search for lower states, in our DFT code, 2 runs (84 atoms): 163 to 185 s each on 8 vCPUs (AMD EPYC, Intel Xeon).", "HSE06 relaxation, with a search for lower states, in our DFT code, 7 runs (84 atoms): 75 to 2,114 s each on 8 vCPUs (AMD EPYC, Intel Xeon).", "HSE06 band edges of the host in our DFT code (14 atoms): 12 s on 16 vCPUs (AMD EPYC).", "HSE06 relaxation of the host's own cell in our DFT code (14 atoms): 20 s on 8 vCPUs (AMD EPYC).", "HSE06 band edges of the host in our DFT code (14 atoms): 80 s on 8 vCPUs (Intel Xeon).", "DD-RSH-CAM single point, with a search for lower states, in our DFT code, 2 runs (84 atoms): 194 to 335 s each on 8 vCPUs (AMD EPYC, Intel Xeon).", "DD-RSH-CAM relaxation, with a search for lower states, in our DFT code, 6 runs (84 atoms): 305 to 2,485 s each on 8 vCPUs (AMD EPYC, Intel Xeon).", "DD-RSH-CAM band edges of the host in our DFT code (14 atoms): 18 s on 16 vCPUs (AMD EPYC).", "DD-RSH-CAM relaxation of the host's own cell in our DFT code (14 atoms): 108 s on 8 vCPUs (Intel Xeon).", "DD-RSH-CAM band edges of the host in our DFT code (14 atoms): 52 s on 8 vCPUs (AMD EPYC).", "HSE06 single point of a reference in our DFT code, 2 runs (1 to 2 atoms): 10 to 24 s each on 8 vCPUs (AMD EPYC).", "r²SCAN single point, with a search for lower states, in our DFT code, 3 runs (84 atoms): 34 to 61 s each on 8 vCPUs (AMD EPYC, Intel Xeon).", "r²SCAN single point of a reference in our DFT code, 2 runs (1 to 2 atoms): 3 to 4 s each on 8 vCPUs (AMD EPYC)."]}